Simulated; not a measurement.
{"formula": "Sr2MgBiSb", "space_group": "Cmc2_1", "property": "spin–orbit splittings at the band edges", "method": {"name": "r²SCAN with spin–orbit coupling", "program": "dft", "known_error": "In our tests on 11 semiconductors with no atom heavier than tellurium, r²SCAN's split-off energies were typically 5% under the measured ones (in Carrier and Wei, arXiv:cond-mat/0403409), while its gaps are usually too narrow, and its spin splittings have had only one test against measurement (Sakano et al., arXiv:1205.3005)."}, "notes": ["The bands, and so the gap, were made self-consistent with spin–orbit coupling, with no atom moved.", "Coordinates of k are in the reciprocal axes of the conventional cell.", "The remaining notes are on the crystal's structure and ground state.", "Without spin–orbit coupling, the gap in r²SCAN+rVV10 of a compound of Pb, Bi or Po can be far wider than the real one, as it is in PbTe and Bi₂Te₃.", "With spin–orbit coupling a gap in r²SCAN+rVV10 is usually too narrow, so it needn't be nearer the real one than the gap without."], "structure": {"cell": {"a": 4.802, "b": 17.878, "c": 8.069}, "sites": [["Sr", "4a", 0, 0.0297, 0], ["Sr", "4a", 0, 0.2056, 0.3367], ["Mg", "4a", 0, 0.4046, 0.1571], ["Bi", "4a", 0, 0.4336, 0.7879], ["Sb", "4a", 0, 0.1708, 0.7431]], "relaxed_in": "r²SCAN+rVV10", "starting_structure": "a calculated one from the Open Quantum Materials Database"}, "values": {"r²SCAN_gap_without_the_coupling_eV": 1.16, "r²SCAN_gap_with_the_coupling_eV": 0.77, "valence_top_at": "near k = (0.01, 0.06, 0)", "conduction_bottom_at": "zone-boundary point k = (0, 1, 0)", "valence_spin_splitting_meV": 20, "valence_spin_splitting_coefficient_α_eV_Å": 0.58, "conduction_spin_splitting_meV": 0, "conduction_spin_splitting_coefficient_α_eV_Å": 0.25}, "ground_state": {"method": "r²SCAN+rVV10", "program": "dft", "energy_above_hull_meV_per_atom": 1, "magnetic_order": "none"}, "notes_on_the_results": {"notes": ["Without the coupling, neither edge is a threefold level that lies clear of the other bands, so no split-off energy is given.", "Spins at the valence edge: the band's two branches lie 20 meV apart. The edge lies 0.024 Å⁻¹ from Γ, where time reversal makes them meet, and 4.2 meV higher than the band there. Near Γ they part by 2αk, with a linear coefficient α of 0.58 eV Å along [1 0 0], 0.38 along [0 1 0], and next to nothing at right angles to both. The edge's offset is partly in a direction with less splitting, and parts the levels only as 0.017 Å⁻¹ would at the largest α. The spins keep mostly to one axis, along [0 1 0]. Their component along it makes up 96% of their squared length, with each direction of k weighted by its splitting squared. But the spin–orbit field that splits the branches keeps less to one axis than the spins do, since they follow it more fully along some axes than along others. The field's share, which is the largest α² over the sum of α² along α's three principal axes, is 70%, and counts as the overall share. Rashba's pattern makes up 30% of the spins' squared length, with the same weights.", "Spins at the conduction edge: the band's two branches lie within 1 meV of each other. Near the zone-boundary point k = (0, 1, 0) they part by 2αk, with a linear coefficient α of 0.25 eV Å along [1 0 0] and next to nothing across it. The spins keep mostly to one axis, along [0 1 0]. Their component along it makes up 99% of their squared length, with each direction of k weighted by its splitting squared. Rashba's pattern makes up 58% of the spins' squared length, with the same weights."]}, "run_times": {"this_property": ["r²SCAN single point, 2 runs (10 atoms): 13 s (36 k-points) and 25 s (144 k-points) on 4 vCPUs (AMD EPYC).", "r²SCAN single point with band energies, 6 runs (10 atoms, 36 k-points): from 14 s (bands at 8 k-points) to 31 s (bands at 48 k-points) on 4 vCPUs (AMD EPYC), summing to 1.9 min.", "r²SCAN+SOC single point with band energies (10 atoms, 36 k-points, with a search for the band edges over many further k-points): 56 s on 16 vCPUs (AMD EPYC).", "Together these used 25 vCPU-minutes."]}}